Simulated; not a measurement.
{"formula": "LiSr2La2RuO8", "space_group": "Imm2", "property": "magnetic ground state among collinear orders", "method": {"name": "r²SCAN", "program": "dft", "known_error": "On insulators without a U in our tests, it told rightly whether a magnet has a net moment or is an antiferromagnet in 124 of 135, missed measured ordered moments by 0.4 μB on average, and gave an order to 9 of 22 that really have none. Its competing phases and elements may have used any of our builds. Put on one zero, their energies agreed within 0.13 meV per atom in nine of ten, but about one magnetic run in fifty ended in another state."}, "notes": ["The moments are spins alone, and a site's is that within a sphere whose radius is about 0.4 of its atom's shortest bond. That holds only a third to three quarters of a 4d or 5d ion's spin.", "A label such as Ru1 counts that element's sites, in the structure's order."], "caution": "Some of these results are doubtful; see the notes after them.", "values": {"magnetic_order": "antiferromagnetic", "kind_of_order_is_decided_in_this_method": true, "net_moment_μB_per_formula_unit": 0.0, "site_moments_μB": {"Ru1": [1.44, -1.44], "Ru2": [1.48, -1.48], "O2": [0.05, -0.05], "O7": [0.06, -0.06], "O8": [0.07, -0.07], "O9": [0.15, -0.15], "O10": [0.17, -0.17]}, "list_of_orders": [{"order": "the ground state's order (spins opposed in all of the Ru1–Ru1 pairs at 5.44 Å, all of the Ru2–Ru2 pairs at 5.44 Å, all of the Ru1–Ru1 pairs at 5.46 Å, all of the Ru2–Ru2 pairs at 5.46 Å and half of the Ru1–Ru2 pairs at 6.93 Å)", "energy_meV_per_magnetic_atom": -18.4}, {"order": "spins opposed in all of the Ru1–Ru1 pairs at 5.44 Å, all of the Ru2–Ru2 pairs at 5.44 Å, none of the Ru1–Ru1 pairs at 5.46 Å, all of the Ru2–Ru2 pairs at 5.46 Å and half of the Ru1–Ru2 pairs at 6.93 Å", "energy_meV_per_magnetic_atom": -14.5}, {"order": "spins opposed in all of the Ru1–Ru1 pairs at 5.44 Å, all of the Ru2–Ru2 pairs at 5.44 Å, all of the Ru1–Ru1 pairs at 5.46 Å, none of the Ru2–Ru2 pairs at 5.46 Å and half of the Ru1–Ru2 pairs at 6.93 Å", "energy_meV_per_magnetic_atom": -13.7}, {"order": "parallel spins", "energy_meV_per_magnetic_atom": 0}]}, "structure": {"cell": {"a": 5.438, "b": 5.456, "c": 25.491}, "sites": [["Li", "2a", 0, 0, 0], ["Li", "2b", 0, 0.5, 0.2403], ["Sr", "2a", 0, 0, 0.1713], ["Sr", "2a", 0, 0, 0.3119], ["Sr", "2b", 0, 0.5, 0.5634], ["Sr", "2b", 0, 0.5, 0.9222], ["La", "2a", 0, 0, 0.6732], ["La", "2a", 0, 0, 0.8136], ["La", "2b", 0, 0.5, 0.0625], ["La", "2b", 0, 0.5, 0.4235], ["Ru", "2a", 0, 0, 0.4922], ["Ru", "2b", 0, 0.5, 0.742], ["O", "2a", 0, 0, 0.0788], ["O", "2a", 0, 0, 0.4134], ["O", "2a", 0, 0, 0.575], ["O", "2a", 0, 0, 0.9003], ["O", "2b", 0, 0.5, 0.1514], ["O", "2b", 0, 0.5, 0.3348], ["O", "2b", 0, 0.5, 0.6632], ["O", "2b", 0, 0.5, 0.8212], ["O", "8e", 0.2424, 0.2464, 0.7417], ["O", "8e", 0.2471, 0.2468, 0.4923]], "relaxed_in": "r²SCAN", "starting_structure": "a calculated one from the Open Quantum Materials Database"}, "ground_state": {"method": "r²SCAN", "program": "dft", "energy_above_hull_meV_per_atom": 23}, "notes_on_the_results": {"notes": ["By their coarse meshes of k-points, the list's energies can be several meV off.", "Another structure of this formula, one from the Materials Project in space group P1, lies 14 meV per atom below the crystal.", "Spins are opposed in all of the Ru1–Ru1 pairs at 5.44 Å and in all of the Ru2–Ru2 pairs at 5.44 Å. The spins form (110) layers 1.9 Å apart, two up and two down.", "This is the lowest state found from 13 collinear starts. The list's distances and energies, per Ru, are from rougher runs with fewer k-points, on the structure relaxed from parallel spins. With the full k-points, and relaxed only where that promised a gain, this state lies 18.3 meV per Ru below parallel spins. Relaxing this order promised next to no gain, so its structure is the one to which the parallel start relaxed. The list leaves out further states, from −10.0 up.", "Without a U, the gap in r²SCAN of a compound with moments on an open d shell can be several times too narrow.", "The ground state leaves out spin–orbit coupling, which is strong on Ru, and can change or remove the moments, and with them the order and any gap."]}}